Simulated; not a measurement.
{"formula": "Ge4Te3Se", "space_group": "R3m", "property": "point defect", "of": {"defect": "Te vacancy"}, "method": {"name": "HSE06 supercell at one k-point, with the atoms held where r²SCAN+rVV10 left them after a search in PBEsol, and corrected for its size", "program": "VASP 6.6.1, with our DFT code for the band gap and the permittivities, our DFT code for the step to the valence-band top, and pydefect 0.10.1 for the correction", "known_error": "Seven anion vacancies' levels were 0.5 eV from measured ones on average. Any check of this hybrid's levels against measurement, here or in the notes, used r²SCAN's step from the supercell's highest filled level to the valence-band top. None was repeated with the hybrid's own step, which is used here. That step is calculated in our DFT code, and is taken to be the same in VASP. At its one k-point the perfect supercell has relaxed to a structure that differs by 0.06 Å (root mean square) from the crystal's own cell. The band edges are that cell's, and the supercell's may differ, so the levels' places in the gap are less sure."}, "notes": ["The study in r²SCAN has these doubts. A charge more negative than −2 would be unusual for this defect, and isn't counted. Its last electrons may be trapped on the host's atoms beside it. Whether a charge more negative than −2 is stable isn't known, since that turns on an energy that this method can't give. The hybrid ran only on its structures, so a level beside a charge of −4 isn't settled here either.", "The remaining notes are on the crystal's structure and ground state.", "The ground state's two gaps alone don't show whether spin–orbit coupling has inverted the bands."], "caution": "Some of these results are doubtful; see the notes after them.", "values": {"host_band_gap_eV": 0.48, "stable_charges": [0, -2], "further_charges_may_be_stable": true, "transition_levels": [{"charges": "0/-2", "above_valence_band_eV": 0.07, "below_conduction_band_eV": 0.41}]}, "structure": {"cell": {"a": 8.236, "c": 10.785}, "sites": [["Ge", "3a", 0, 0, 0], ["Ge", "9b", 0.1575, 0.8425, 0.3335], ["Te", "9b", 0.1664, 0.8336, 0.802], ["Se", "3a", 0, 0, 0.4559]], "relaxed_in": "r²SCAN+rVV10", "starting_structure": "an ordered model of a disordered alloy, made by putting other elements into a structure from the Materials Project or the Crystallography Open Database and relaxing it with the learned potential PET-OMat"}, "ground_state": {"method": "r²SCAN+rVV10", "program": "our DFT code", "energy_above_hull_meV_per_atom": 47, "magnetic_order": "none"}, "notes_on_the_results": {"notes": ["Charges from +2 to −4 were calculated, in a supercell of 48 atoms whose images lie 10.2 Å apart. There, at one mean-value k-point, away from Γ, VASP relaxed 22 defect structures with PBEsol, and then, with r²SCAN+rVV10, the best at each charge that the defect held. A relaxation stops, often at its first step in the second functional, once it is predicted to gain under 4 meV more in the first or 8 meV in the second, and that gain is counted. One that runs out of steps may have up to 50 meV left. The size correction (after Kumagai and Oba) uses a static permittivity of 38 to 106 by axis, from our DFT code's perturbation theory with r²SCAN. That functional gives this crystal a direct gap of only 0.35 eV, so the permittivity is a rough one, from a coarse k-mesh that avoids the points of high symmetry.", "VASP then ran HSE06 on six of the defect's structures and on the perfect cell, with the atoms held. Those are the states that were stable in r²SCAN or might become so, and the hybrid hasn't tested any other charge. The valence-band top is the perfect cell's highest level, moved by HSE06's own step from its k-point to the true top, and the gap of 0.5 eV is HSE06's by our DFT code. These values leave out spin–orbit coupling, which narrows the ground state's gap by 0.06 eV. The step from the perfect cell's highest filled level to the valence-band top is 0.15 eV, by two HSE06 runs in our DFT code on r²SCAN+rVV10's structures: the perfect supercell at its one k-point, and the crystal's own cell on a k-mesh. Having only one k-point shifts that level, usually downwards through the exact exchange, and counting the step from it cancels that error.", "As the Fermi level rises through the gap, the defect's charge seems to go from 0 to −2, then −4. (0/−2) lies 0.07 eV above the valence-band top and 0.41 eV below the conduction-band bottom. It takes more than one electron at once, but there the charge −1 lies 0.07 eV higher by a hydrogen-like estimate, so near that a negative U isn't shown. (−2/−4) isn't settled, and came out 0.29 eV above the valence-band top and 0.19 eV below the conduction-band bottom. It takes more than one electron at once (negative U), and there the charge −3 lies 0.15 eV higher. No positive state was found to be stable in the gap (though the crossing (+2/0) lies only 0.16 eV inside the valence band).", "Counting from the valence-band top, the study from r²SCAN+rVV10's energies, in the same gap, has (0/−2) at 0.01 eV; (−2/−4) at 0.18 eV. Not all of that study's levels are settled.", "At a charge of 0, one Ge atom nearby moves 1.8 Å towards the site, and then has 3 Ge at 2.57 to 3.03 Å and 2 Te at 2.71 to 2.77 Å. At a charge of −2, one Ge atom nearby moves 1.9 Å towards the site, and then has 4 Ge at 2.56 to 2.82 Å and 1 Te at 3.08 Å. At a charge of −4, one Ge atom nearby moves 3.0 Å, into the empty site, and then has 4 Ge at 2.51 to 2.59 Å.", "That near the conduction-band bottom, and at so high a charge, (−2/−4) may not lie in the gap at all, given the error of the correction for the cell's size.", "At a charge of −4 it has in effect become Ge on Te's site beside a vacancy of Ge. No barrier to that change was calculated, so a plain vacancy may persist, with other levels. Only the nearest neighbours are listed, so longer bonds may be left out.", "The remaining notes are on the crystal's structure and ground state.", "In r²SCAN+rVV10, a gap as narrow as this crystal's is often half the real one, or less."]}, "run_times": {"this_property": ["Our DFT code, r²SCAN single point, 2 runs (8 atoms): 6 s (54 k-points) and 7 s (196 k-points) on 4 vCPUs (AMD EPYC).", "Our DFT code, r²SCAN single point with band energies, 4 runs (8 atoms, 108 k-points): from 9 s (bands at 28 k-points) to 20 s (bands at 101 k-points) on 4 vCPUs (AMD EPYC), summing to 49 s.", "Our DFT code, HSE06 single point with band energies (8 atoms, 80 k-points, bands at 3 k-points): 69 s on 16 vCPUs (AMD EPYC).", "Our DFT code, r²SCAN DFPT permittivity and Born charges with their ground state (8 atoms, 50 k-points): 2.4 min on 4 vCPUs (AMD EPYC).", "Our DFT code, r²SCAN DFPT Γ-point phonons with their ground state (8 atoms, 50 k-points): 22 s on 16 vCPUs (AMD EPYC).", "pydefect, finite-size charge corrections, 29 runs: 2 to 3 s each on 4 vCPUs (Intel Xeon), summing to 61 s.", "Our DFT code, HSE06 single point of the perfect supercell for the step to the valence-band top (48 atoms, 1 k-point): 14 s on 16 vCPUs (Intel Xeon).", "Our DFT code, HSE06 single point with band edges for the step to the valence-band top (8 atoms, 125 k-points): 15 s on 16 vCPUs (Intel Xeon).", "Its runs, timed or not, include those on the perfect crystal, and the semilocal search for the defect's structures."]}}